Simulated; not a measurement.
{"formula": "Zr4PN3", "space_group": "P6_3/mmc", "property": "optical response and colour of a metal", "method": {"name": "r²SCAN", "program": "dft", "known_error": "In our tests on 21 metals, its reflectance near 633 nm missed the measured one by 4 percentage points in the median, but by 19 to 28 in copper, TiN and AuAl₂, and in an earlier test by 38 in VN."}, "notes": ["The spectrum is that of independent particles, without local fields or spin–orbit coupling. The free electrons' damping isn't calculated, but taken as 0.1 eV. The transitions between bands are smeared by 0.1 eV, and their lifetimes, which would smooth peaks and dips, are left out.", "A reflectance is a flat surface's at normal incidence, and the colour is that of its mirror reflection in daylight. They and ε are means over polarisations. The film is free-standing and has that mean ε, and the sunlight is AM1.5G. The sphere is far smaller than the wavelength, and a value for a range is a mean over photon energy.", "The lowest plasmon is taken as the first energy at which ε₁ rises through zero with an ε₂ under 2, or under 5 if that zero is sharp. The strongest peak of energy loss can lie far higher. Over 8 eV ε₁ often grazes zero, so the plasmon can be many eV wide, and another zero could have counted. Its energy hasn't been tested against measurement."], "structure": {"cell": {"a": 3.322, "c": 22.679}, "sites": [["Zr", "4e", 0, 0, 0.1707], ["Zr", "4f", "1/3", "2/3", 0.0595], ["P", "2c", "1/3", "2/3", 0.25], ["N", "2a", 0, 0, 0], ["N", "4f", "1/3", "2/3", 0.6131]], "relaxed_in": "r²SCAN", "starting_structure": "a calculated one from the Open Quantum Materials Database"}, "values": {"unscreened_plasma_energy_of_free_electrons_eV": 2.83, "least_unscreened_plasma_energy_over_polarisations_eV": 2.69, "polarisation_of_plasmon_and_onset": "none, as they are those of the mean ε", "lowest_plasmon_eV": 15.59, "interband_onset_eV": null, "reflectance_percent": {"450 nm": 55, "550 nm": 75, "633 nm": 74, "650 nm": 73}, "permittivity_at_633_nm": {"ε1": -20, "ε2": 21}, "interband_ε2": {"0.5 eV": 85, "0.75 eV": 78, "1 eV": 60, "1.25 eV": 45, "1.5 eV": 30, "2 eV": 18, "3 eV": 4.7, "5 eV": 7.0}, "plasmonic_quality_−ε1/ε2_at_633_nm": 0.96, "colour_CIELAB": {"L*": 88, "a*": -5, "b*": 15, "C*": 16}, "sunlight_absorbed_by_an_opaque_piece_percent": 32, "daylight_through_a_10_nm_film_percent": 31, "width_of_hyperbolic_range_eV": 0.0, "absorption_of_a_small_sphere_in_water_um2_per_um3": {"400 to 700 nm": 30, "700 to 1350 nm": 3.2}, "mean_interband_ε2_from_800_to_2500_nm": 59}, "ground_state": {"method": "r²SCAN", "program": "dft", "energy_above_hull_meV_per_atom": 85, "magnetic_order": "none"}, "notes_on_the_results": {"notes": ["The free electrons' plasma energy is 2.83 eV (2.9 across c and 2.7 along c). The mean ε₁ first rises through zero at 0.36 eV, but with an ε₂ of 116 that is too damped to count as a plasmon. The lowest zero that is sharp, or has little loss, is the plasmon at 15.59 eV.", "The mean ε₂ of the transitions between bands is already over 1 at 0.3 eV, the lowest energy that is looked at, so no onset is given. A clear window, in which it stays under 1 just above the plasmon, is looked for only where the plasmon lies under 5 eV.", "At 633 nm, depending on the polarisation, it reflects 71% across c and 81% along c, a contrast of 10 points.", "Between 0.5 and 5 eV, a small sphere of it in water absorbs with its most prominent peak at 2.93 eV, where its cross-section for each volume is 62 μm² per μm³ and ε is −2.4 + 4.5i for the polarisation that absorbs most. The sphere's plasmon needs ε₁ near −3.5 and a small ε₂.", "From 0.83 eV to 1.72 eV, ε₁ is negative for one polarisation and positive for another, and that is the widest of several such stretches. But to count as hyperbolic it has to be larger in size than ε₂ in both, and no such range is 0.05 eV wide. Within that stretch it comes nearest at 1.28 eV, where ε is −30 + 47i across c and 12 + 36i along c."]}, "run_times": {"this_property": ["r²SCAN single point with independent-particle optics (16 atoms, 338 k-points, 178 bands, k·p interpolation between the k-points): 2.5 min on 4 vCPUs (Intel Xeon)."]}}